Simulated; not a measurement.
{"formula": "VMnFe4", "space_group": "P2/c", "property": "magnetic ground state among collinear orders", "method": {"name": "r²SCAN", "program": "dft", "known_error": "On metals of V to Ni other than oxides and halides in our tests, it told rightly whether a magnet has a net moment or is an antiferromagnet in 82 of 96, made strong magnets' net moments 14% too large on average, and gave moments to 13 of 22 that have no magnetic order. Its competing phases and elements may have used any of our builds. Put on one zero, their energies agreed within 0.13 meV per atom in nine of ten, but about one magnetic run in fifty ended in another state."}, "notes": ["The moments are spins alone, and a site's is that within a sphere whose radius is about 0.4 of its atom's shortest bond.", "A label such as Fe1 counts that element's sites, in the structure's order.", "Moments that are too large can reverse the polarisation's sign, as they do in iron.", "r²SCAN puts the magnetic metals Cr, Fe and Co too low in energy beside many of their compounds, so one that has been made can seem unstable, most of all where that element is among its competing phases.", "In our tests r²SCAN made most magnetic metals' net moments too large, a few by over half. A weak moment can be several times too large, and even a large one may not be real."], "caution": "Some of these results are doubtful; see the notes after them.", "structure": {"cell": {"a": 2.542, "b": 8.188, "c": 7.064, "beta": 89.83}, "sites": [["V", "2e", 0, 0.1247, 0.25], ["Mn", "2e", 0, 0.6251, 0.25], ["Fe", "4g", 0.3597, 0.374, 0.0835], ["Fe", "4g", 0.3414, 0.1233, 0.5833]], "relaxed_in": "r²SCAN", "starting_structure": "a calculated one from the Alexandria database"}, "values": {"magnetic_order": "ferrimagnetic", "kind_of_order_is_decided_in_this_method": true, "net_moment_μB_per_formula_unit": 11.18, "magnetisation_T": 1.77, "site_moments_μB": {"V": -1.55, "Mn": 3.31, "Fe1": 2.63, "Fe2": 2.53}, "spin_polarisation_at_fermi_level_percent": -7, "list_of_orders": [{"order": "the ground state's order (spins opposed in none of the Fe1–Fe1 pairs at 2.46 Å, none of the Fe2–Fe2 pairs at 2.47 Å, none of the Fe1–Fe1 pairs at 2.48 Å, none of the Fe1–Fe2 pairs at 2.49 Å, all of the Fe2–V pairs at 2.51 Å and none of the Fe2–Mn pairs at 2.53 Å)", "energy_meV_per_magnetic_atom": 0}, {"order": "spins opposed in none of the Fe1–Fe1 pairs at 2.46 Å, none of the Fe2–Fe2 pairs at 2.47 Å, all of the Fe1–Fe1 pairs at 2.48 Å, none of the Fe1–Fe2 pairs at 2.49 Å, all of the Fe2–V pairs at 2.51 Å and none of the Fe2–Mn pairs at 2.53 Å", "energy_meV_per_magnetic_atom": 42}, {"order": "Fe opposed to Mn (spins opposed in none of the Fe1–Fe1 pairs at 2.46 Å, none of the Fe2–Fe2 pairs at 2.47 Å, none of the Fe1–Fe1 pairs at 2.48 Å, none of the Fe1–Fe2 pairs at 2.49 Å, all of the Fe2–V pairs at 2.51 Å and all of the Fe2–Mn pairs at 2.53 Å) (1.1 μB on V)", "energy_meV_per_magnetic_atom": 49}, {"order": "spins opposed in all of the Fe1–Fe1 pairs at 2.46 Å, none of the Fe2–Fe2 pairs at 2.47 Å, none of the Fe1–Fe1 pairs at 2.48 Å, half of the Fe1–Fe2 pairs at 2.49 Å, all of the Fe2–V pairs at 2.51 Å and none of the Fe2–Mn pairs at 2.53 Å (1.1 μB on V)", "energy_meV_per_magnetic_atom": 108}]}, "ground_state": {"method": "r²SCAN", "program": "dft", "energy_above_hull_meV_per_atom": 119}, "notes_on_the_results": {"notes": ["By their coarse meshes of k-points, the list's energies can be several meV off.", "The polarisation is averaged over about 0.1 eV, and is negative since it favours the minority spin.", "Spins are parallel out to 2.49 Å, and opposed in all of the Fe2–V pairs at 2.51 Å and in none of the Fe2–Mn pairs at 2.53 Å.", "This is the lowest state found from 71 collinear starts. The list's distances and energies, per V or Mn or Fe atom, are from rougher runs with fewer k-points, on the structure relaxed from parallel spins. Some spins of a parallel start turned over by themselves, so there is no relaxed parallel state to compare with. The list leaves out further states, from +58 up."]}}